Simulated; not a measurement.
{"step": "Al(CH2CHCH2)(C2H5)2* → Al(CH2CHCH2)(C2H5)* + C2H5*", "face": "RhAl(110)", "about": "Part of a network of reactions for the thermal atomic layer deposition of RhAl on itself. The slab was cut from the crystal at rev-vdW-DF2's lattice (a = 2.990 Å), and is 6.4 Å thick, with its lowest 50% of atoms held and Al and Rh outermost. In rev-vdW-DF2 it had the lowest surface energy of 8 endings of 5 low-index faces that aren't polar, each in its smallest cell, at chemical potentials midway between those of the film's equilibria with its two neighbouring solids. In rev-vdW-DF2's tests of this slab with Cl, CO and an adatom, a finer k-mesh than the energies' moved an energy of adsorption by up to 0.04 eV (2.3%), a wider cell (where the site was the same) by 0.009 eV (0.5%), and more held layers by 0.06 eV (3.7%), where the percentages are of those energies' mean size.", "method": "Plane-wave PAW DFT in our DFT code. rev-vdW-DF2 made the structures and vibrations, from starts that learned potentials proposed, and r²SCAN+rVV10, optB88-vdW and RPBE are single points on those structures. optB88-vdW is close kin to rev-vdW-DF2, so their agreement shows little, and RPBE has no dispersion, so it binds large fragments too weakly. A star marks what is adsorbed. Each fragment is alone in its cell on a clean face, where a film that grows is crowded and rough. Energies are electronic, with no zero-point energy unless they say so. The slab is Al32Rh32, with its lowest 32 atoms held, in a cell of 1.01 nm² by 25 Å, with a dipole correction. Its k-mesh is 2×2 shifted for structures and 3×3 for energies, which are extrapolated from a Gaussian smearing of 0.2 eV. Each energy had a search for lower electronic states. rev-vdW-DF2's also tested for a magnet, and the other methods have spin only where it found one. Wavenumbers are with the slab held still, so by the reduced mass the stretch of a bond to one of its atoms is too low, by up to about half where that atom is much the lighter. Reactants and products are each at their lowest found, and apart, from runs that aren't among those timed here. Free molecules and solids were relaxed in rev-vdW-DF2 too, in cells and meshes of their own, and each method has one cutoff for them and the slab. Atoms count as bonded within 1.22 times the sum of their covalent radii plus 0.1 Å, and hollows of different stacking aren't told apart.", "search": "The learned potential PET-MAD began 18 scans and 40 guesses with the bonds half made, and refined the lowest, which it also tried at 24 other places. Another learned potential climbed from 32 copies of the lowest tops. DFT tried 2 of the lowest paths, and a lower one may exist. Moves between sites and conformers are taken to be faster than the step. One calculator jumped between all these structures, which is the likely cause of any warning on its trajectory's energy.", "known_errors": ["Against 15 barriers of small molecules on Ru, Rh, Ir and NiAl, derived from measurements (three are those of functionals that match molecular beams, one of them RPBE), the mean absolute error was 0.41 eV (46% of the mean size) in rev-vdW-DF2, 0.50 (55%) in r²SCAN+rVV10, 0.35 (39%) in optB88-vdW and 0.16 (18%) in RPBE. On average rev-vdW-DF2 put the 7 from the gas 0.56 eV (77%) too low, the 5 splittings on the surface 0.29 eV (31%) too low and the 3 recombinations 0.28 eV (22%) too high. In rev-vdW-DF2, 29 differences between them of over 0.2 eV (0.87 on average) were 58% off, and 86% had the right sign. So rev-vdW-DF2 missed our pass mark (0.2 eV and 25%, with differences under 50% off and 85% right in sign). RPBE met it. Trends between faces are barely tested. No measured case had a halogen, a precursor or a large ligand, or was on Mo or a silicide.", "In all 26 whole reactions that were checked against tabulated enthalpies (of metal halides, carbonyls and RuO₄), all four methods put the way from the gaseous precursor to the film too far uphill, by a mean 1.6 to 1.9 eV a molecule (47% to 57% of the mean size). Their spread doesn't show this error, and how it's shared among the steps is unknown.", "A random 162 steps were searched again on PET-MAD alone, about three times as hard and from another seed. In rev-vdW-DF2 its top was over 0.1 eV lower (about 14% of a typical barrier) in 24, and that much higher in 11. Only 10 of the lower ones were converged saddles that lead to the products, and those were at most 0.5 eV lower.", "As a test of the program alone, VASP made r²SCAN+rVV10 single points on the same structures for 1099 steps of smaller fragments without spin. Its barriers differed from our DFT code's by a mean 0.004 eV (0.6% of their mean size), and by at most 0.03."], "outcome": "The top is a saddle that was converged on DFT's forces, with a negative curvature along its mode. DFT relaxations from its two sides gave the structures before and after it. Those could stop at 0.05 eV/Å, so either may be a shelf and no true minimum.", "top_above_the_reactants_eV": {"rev-vdW-DF2": 0.18, "r²SCAN+rVV10": 0.26, "optB88-vdW": 0.11, "RPBE": 0.07, "range": "0.19 eV, 123% of their mean size (0.15 eV without RPBE)"}, "top_above_the_free_molecule_eV": {"rev-vdW-DF2": -2.18, "r²SCAN+rVV10": -2.42, "optB88-vdW": -2.14, "RPBE": -0.5, "range": "1.92 eV, 106% of their mean size (0.28 eV without RPBE)", "signs": "agree"}, "reaction_energy_eV": {"rev-vdW-DF2": -0.2, "r²SCAN+rVV10": -0.15, "optB88-vdW": -0.16, "RPBE": -0.41, "range": "0.26 eV, 113% of their mean size (0.05 eV without RPBE)", "signs": "agree"}, "rates": {"about": "By transition-state theory, at kT/h over the highest in free energy of the top and the two sides, with no tunnelling, diffusion or count of equivalent paths. Where two fragments meet, a constant is per site, and is to be multiplied by both coverages. The adsorbate's atoms vibrate harmonically on a rigid slab, with imaginary modes and those under 50 cm⁻¹ raised to that, which understates the entropy of what is loosely bound.", "°C": [200, 300, 400], "forward": {"rev-vdW-DF2_zero_point_change_to_the_top_eV": -0.02, "rev-vdW-DF2_prefactor_over_the_top_at_300_°C_per_s": "2.8e+13", "log10_rate_constant_per_s": {"rev-vdW-DF2": [11.7, 12.1, 12.3], "r²SCAN+rVV10": [10.8, 11.3, 11.7], "optB88-vdW": [12.5, 12.7, 12.8], "RPBE": [12.9, 13.1, 13.1], "range": [2.1, 1.8, 1.4], "range_without_RPBE": [1.7, 1.4, 1.1]}}, "backward": {"rev-vdW-DF2_zero_point_change_to_the_top_eV": -0.04, "rev-vdW-DF2_prefactor_over_the_top_at_300_°C_per_s": "1.2e+12", "log10_rate_constant_per_s": {"rev-vdW-DF2": [8.4, 9.0, 9.5], "r²SCAN+rVV10": [8.0, 8.7, 9.2], "optB88-vdW": [9.6, 10.0, 10.3], "RPBE": [7.3, 8.1, 8.7], "range": [2.3, 1.9, 1.6], "range_without_RPBE": [1.6, 1.3, 1.1]}}, "from_the_gas": {"about": "Of an ideal gas that is trapped at every collision, and then either leaves or takes this step, on 15 sites a nm².", "collisions_per_site_and_s_at_10_Pa": [7200.0, 6500.0, 6000.0], "log10_chance_per_collision": {"rev-vdW-DF2": [0.0, 0.0, 0.0], "r²SCAN+rVV10": [0.0, 0.0, 0.0], "optB88-vdW": [0.0, 0.0, 0.0], "RPBE": [-1.3, -2.1, -2.6], "range": [1.3, 2.1, 2.6], "range_without_RPBE": [0.0, 0.0, 0.0]}}}, "in_rev-vdW-DF2": {"apart": {"Al(CH2CHCH2)(C2H5)2*": "Al to 1 Al and 2 Rh; C to 1 Rh (×3); C to 1 Al", "Al(CH2CHCH2)(C2H5)*": "Al to 2 Al and 2 Rh; C to 1 Rh (×3)", "C2H5*": "C to 1 Rh"}, "along_the_path": {"before": {"eV_against_the_top_on_the_structures_mesh": -0.1, "parting_Al1–C2_Å": 2.4, "bonded": "Al to 2 Al and 2 Rh; C to 1 Rh (×2)"}, "top": {"eV_against_the_top_on_the_structures_mesh": 0.0, "parting_Al1–C2_Å": 2.8, "bonded": "Al to 1 Al and 1 Rh; C to 1 Rh (×3)"}, "after": {"eV_against_the_top_on_the_structures_mesh": -0.25, "parting_Al1–C2_Å": 4.44, "bonded": "Al to 2 Al and 2 Rh; C to 1 Rh (×3)"}}, "at_the_top": {"bonds_to_the_slab_Å": {"Al1–Rh(s)": [2.4], "Al1–Al(s)": [3.0], "C2–Rh(s)": [2.21], "C19–Rh(s)": [2.52], "C21–Rh(s)": [2.24]}, "own_bonds_Å": {"C2–C5": 1.53, "Al1–C9": 2.0, "C9–C12": 1.54, "Al1–C16": 2.04, "C16–C19": 1.48, "C19–C21": 1.41}, "bader_charge_e": 0.32, "bader_charges_e": {"Al1": 2.07, "C2": -0.17, "C5": 0.03, "C9": -0.64, "C12": 0.03, "C16": -0.58, "C19": -0.09, "C21": -0.12}, "work_function_eV": {"clean": 5.05, "with_it": 4.33}, "d_band_centre_of_the_bonded_atoms_when_clean_eV": -1.61, "largest_move_of_a_slab_atom_Å": 0.25, "wavenumbers_cm-1": "20i 32 59 69 73 88 106 120 130 131 166 203 212 233 266 287 324 360 373 378 534 569 579 599 626 728 890 900 910 918 928 935 950 972 983 1016 1020 1160 1165 1184 1212 1228 1278 1340 1347 1360 1382 1392 1396 1412 1429 1432 1448 1470 2814 2862 2878 2899 2900 2914 2926 2931 2936 2956 2970 2978 2983 3000 3083", "structure_Å": "Al1 0.00 0.00 2.11; C2 1.64 2.27 2.22; H3 0.86 1.76 2.82; H4 2.57 1.70 2.42; C5 1.75 3.66 2.85; H6 2.52 4.28 2.35; H7 2.02 3.58 3.92; H8 0.79 4.20 2.80; C9 -1.27 0.59 3.53; H10 -1.76 1.54 3.22; H11 -0.69 0.83 4.45; C12 -2.33 -0.46 3.85; H13 -2.94 -0.72 2.96; H14 -3.03 -0.13 4.63; H15 -1.88 -1.41 4.20; C16 1.45 -1.19 2.92; H17 1.73 -0.61 3.82; H18 0.83 -2.05 3.24; C19 2.71 -1.67 2.31; H20 3.52 -0.93 2.27; C21 3.10 -3.02 2.21; H22 4.16 -3.25 2.36; H23 2.42 -3.78 2.59; Al(s) 1.99 -0.27 -0.12; Rh(s) -0.61 -0.30 -0.20; Rh(s) 1.15 2.18 0.06; Rh(s) 2.84 -2.69 0.01"}}, "notes": ["No barrier was sought between the gas and its adsorbed state."], "run_times": ["a search for a fragment's poses with the learned potential PET-MAD (87 atoms): 840 s on 16 vCPUs (AMD EPYC).", "a search for a step's saddles with the learned potential PET-MAD (87 atoms): 857 s on 16 vCPUs (AMD EPYC).", "rev-vdW-DF2 search for a saddle and its ends in our DFT code, with the learned potential PET-MAD choosing the steps (87 atoms): 466 s on 16 vCPUs (AMD EPYC).", "rev-vdW-DF2 relaxation of a slab in our DFT code (64 atoms): 21 s on 16 vCPUs (AMD EPYC).", "rev-vdW-DF2 single point on a slab in our DFT code, with a search for lower electronic states, 3 runs (64 to 87 atoms): 12 to 193 s each on 16 vCPUs (AMD EPYC, Intel Xeon).", "r²SCAN+rVV10 single point on a slab in our DFT code, with a search for lower electronic states, 2 runs (64 to 87 atoms): 72 to 137 s each on 16 vCPUs (AMD EPYC, Intel Xeon).", "optB88-vdW single point on a slab in our DFT code, with a search for lower electronic states, 2 runs (64 to 87 atoms): 21 to 87 s each on 16 vCPUs (AMD EPYC, Intel Xeon).", "RPBE single point on a slab in our DFT code, with a search for lower electronic states, 2 runs (64 to 87 atoms): 18 to 26 s each on 16 vCPUs (AMD EPYC, Intel Xeon).", "searches for saddles and their ends with a learned potential, and not DFT (87 atoms): 26 s on one shared H100.", "rev-vdW-DF2 force constants of an adsorbate by finite differences in our DFT code, 4 runs (87 atoms): 446 to 1,477 s each on 16 vCPUs (AMD EPYC, Intel Xeon)."]}